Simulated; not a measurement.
{"property": "core-level binding energies and their shifts (XPS)", "surface": "bare α-Al₂O₃(0001)", "species": "AlEt3 (triethylaluminium), after a reaction on the surface. It is split into C2H5Al (bonded to the surface's O) and 2 × C2H5 (bonded to the surface's Al). Within the adsorbate 2 Al–C bonds opened. Within the slab 2 Al–O bonds formed.", "structure_from": "r²SCAN+rVV10 in our DFT code relaxed it, after a search with a learned potential. That search was for the whole adsorbate and met this product on the way, so other products may lie lower, and the barrier to it wasn't calculated. In that functional it lies at -4.64 eV from the clean slab and the free adsorbate.", "series": ["Core levels of the products of the adsorption of compounds of Al on bare α-Al₂O₃(0001), changing the ligands", "Core levels of the products of the adsorption of AlEt3 on bare oxides, changing the oxide", "Core levels of the products of the adsorption of AlEt3 on α-Al₂O₃(0001), changing how the surface is ended"], "slab": "The slab was cut from the bulk crystal, with 4 Al–O₃–Al layers, of which the lowest is held. Its back is bare and relaxed. Here its cell has 57 Al, 84 O, 6 C and 15 H in all, on 1.37 nm², which makes 0.73 of the added species per nm².", "definition": "A binding energy is the energy that takes one electron out of that atom's core shell, with the other electrons relaxed and the nuclei held, as in the main line of an X-ray photoelectron spectrum (XPS). It counts from the clean face's vacuum level, with the substrate's own lines held where they are on the clean face, as spectra are aligned in practice. A measured spectrum counts from the sample's Fermi level, and so lies several eV lower, so it's the distances between the lines here, the substrate's included, that compare with one. A shift is this line less the other, so that a positive one is a higher binding energy. Its initial-state part is the change in the depth of the shell's Kohn–Sham level without a hole, and its final-state part is the rest, which is negative where the hole is better screened. Satellites, multiplets and vibrations are left out.", "method": "Plane-wave PAW DFT in VASP 6.6.1, in r²SCAN, HSE06 and PBEsol, all on that one structure, with a cutoff of 450 eV, real-space projectors, Gaussian smearing of 0.05 eV, the Γ point, and the Coulomb kernel cut off across the vacuum. The PAW files are Al_GW, O, C and H. Each energy is the difference of two self-consistent total energies, with and without the hole (ΔSCF). The hole is spherical and has no spin, and the rest of the core is frozen. The runs have no spin. The electron leaves the slab. Our own classical correction turns the thin slab, with a hole in every cell, into a thick solid with one hole. It treats the hole as a charge in a layered dielectric (after Komsa and Pasquarello, Phys. Rev. Lett. 110, 095505, 2013), whose permittivity is the slab's own answer to a field in r²SCAN. With a hole the bands' fillings are held, with few or no empty bands, so VASP's warnings of too few bands and of their order are expected. The energy is minimised until a step gains under 3 meV, or for at most 16 steps (twice, if those still gain over 30), in PBEsol from the ground state's orbitals, and then in each other functional from the last one's. That aims at the state which grows out of the ground state, though where the hole pulls an empty level down, electrons can drift into it. Charges are Bader's, from critic2, and count the hole's own. They're only a rough guide to a shift, since a hole makes its atom's basin swell, and the border between two atoms of one element moves easily. So a species' gain of Bader electrons overstates what the hole draws from the slab, most of all where its atom is bonded to the surface. A bond here is a distance within about 0.4 Å of the sum of two covalent radii. For H that is 0.3 Å, so a line's fragment may be named without an H that bridges to the surface.", "scale": "The calculation gives only differences, so each functional is made to match one measured line of each element, which no shift depends on: Al 2p3/2 at 72.7 eV from the Fermi level in aluminium (as given by Preobrajenski et al., 2021), with HSE06 made to match r²SCAN on AlCl3 gas instead; C 1s at 290.84 eV in CH4 gas (as given by Wang and Chong, 2025); O 1s at 539.9 eV in H2O gas (as given by Ozaki et al., 2016). ", "known_errors": "Our lab check was on OH, water and small molecules on oxides, half of them on TiO₂. r²SCAN missed 14 measured shifts between two lines of one element in one sample by 0.30 eV on average, or 11% of their mean size (HSE06 by 0.31 eV and PBEsol by 0.29 eV), and by 1.1 at most, and had the right sign in 14 of the 14 of 0.2 eV or more. It missed 4 distances between lines of unlike elements by 0.34 eV on average, or 0.16% (HSE06 by 0.26 eV and PBEsol by 0.53 eV), and by 0.5 at most. That met our own marks. It had no case like this one, with such a species on this sort of substrate, so these values' errors may be larger. The scale of Al is set in a metallic crystal, and carries over to other materials less well. On such scales r²SCAN's binding energies of gases were off from measurements by -0.1 to +0.1 eV for Sn, -1.2 to -0.3 eV for Ti, -1.1 to -0.3 eV for Cr, +0.3 to +0.4 eV for Fe and +0.2 to +0.9 eV for Co (at most 0.3%), and no other element was tested. A distance between such a line and another element's has that error too, and shifts between like compounds should be surer. On the molecules by which we chose the PAW files, r²SCAN's shifts differed on average from those of all-electron PySCF, whose whole core relaxes, by 0.15 eV for Al (6%; 6 molecules; 0.09 eV in the final-state part alone), 0.05 eV for C (1%; 10 molecules; 0.03 eV in the final-state part alone) and 0.03 eV for O (2%; 8 molecules; 0.05 eV in the final-state part alone). In tests on a few insulators and semiconductors, a line moved by 0.03 eV on average and 0.16 at most with the holes twice as far apart, at the same coverage (21 holes, in PBEsol); by 0.03 eV on average and 0.10 at most with a thicker slab (9 holes, in PBEsol); by 0.01 eV on average and 0.08 at most with a finer k-mesh (15 holes, in PBEsol); by 0.03 eV on average and 0.13 at most with a cutoff of 600 eV and exact projectors (9 holes, in r²SCAN). Between our thin slabs of one compound, the distance of the substrate's own lines from each other varies by up to about 0.4 eV (0.7 in SrTiO₃). No shift of a surface species from a free molecule was checked against measurements, and such a one also has the error of the face's vacuum level. The lines are for this coverage, and include the field of the species in the other cells. In three PBEsol tests outside metals, a quarter of the coverage moved a line by 0.14 to 0.37 eV, or 14 to 27% of the species' change to the vacuum level. A line also depends on its structure: bonds 0.02 Å shorter moved one molecule's Hf 4f by 0.22 eV.", "substrate": {"about": "Its own lines are of a hole on one atom near the clean slab's middle, which is only 3 Å under its outermost atoms, moved by their initial-state shifts to the mean of that element's atoms there.", "binding_energy_eV": {"Al 2p3/2": {"r²SCAN": 78.69, "HSE06": 78.57, "PBEsol": 78.47}, "O 1s": {"r²SCAN": 535.34, "HSE06": 535.24, "PBEsol": 535.46}}, "electronic_permittivity_in_the_slab's_middle_in_r²SCAN": 3.2, "change_of_the_vacuum_level_from_the_clean_face's_in_r²SCAN_eV": 0.75}, "lines": [{"line": "Al 2p3/2", "atom": "Al1", "which_is": "Al in C2H5Al, bonded to C, and to 3 O of the surface", "atoms_like_it_with_itself": 1, "bond_lengths_ang": {"C": [1.94], "surface O": [1.81, 1.82, 1.86]}, "height_over_the_clean_face's_outermost_heavy_atom_ang": 1.0, "binding_energy_eV": {"r²SCAN": 78.73, "HSE06": 78.68, "PBEsol": 78.6}, "shifts": [{"from": "the substrate's own line", "eV": {"r²SCAN": 0.04, "HSE06": 0.1, "PBEsol": 0.13}, "initial-state_part_in_r²SCAN_eV": -0.1, "final-state_part_in_r²SCAN_eV": 0.14}, {"from": "free AlEt3's Al bonded to 3 C", "eV": {"r²SCAN": -0.17, "HSE06": -0.2, "PBEsol": -0.28}, "initial-state_part_in_r²SCAN_eV": 0.7, "final-state_part_in_r²SCAN_eV": -0.87}], "in_r²SCAN": {"bader_charge_without_and_with_the_hole_e": [2.38, 2.6], "species'_gain_of_bader_electrons_with_the_hole": 0.3, "correction_for_the_hole's_images_already_included_eV": 2.39}}, {"line": "C 1s", "atom": "C2", "which_is": "C in C2H5, bonded to 2 H and C, and to Al of the surface", "atoms_like_it_with_itself": 2, "bond_lengths_ang": {"H": [1.09, 1.1], "C": [1.54], "surface Al": [1.96]}, "height_over_the_clean_face's_outermost_heavy_atom_ang": 2.5, "binding_energy_eV": {"r²SCAN": 287.55, "HSE06": 287.59, "PBEsol": 287.75}, "shifts": [{"from": "free AlEt3's C bonded to 2 H, C and Al", "eV": {"r²SCAN": -1.81, "HSE06": -1.81, "PBEsol": -1.73}, "initial-state_part_in_r²SCAN_eV": -1.01, "final-state_part_in_r²SCAN_eV": -0.8}], "in_r²SCAN": {"bader_charge_without_and_with_the_hole_e": [-0.63, -1.31], "species'_gain_of_bader_electrons_with_the_hole": 0.17, "range_of_the_like_atoms'_initial-state_shifts_from_this_one_eV": [0.0, 0.1], "correction_for_the_hole's_images_already_included_eV": 2.54}}, {"line": "C 1s", "atom": "C3", "which_is": "C in C2H5Al, bonded to 2 H, C and Al", "atoms_like_it_with_itself": 1, "bond_lengths_ang": {"H": [1.09, 1.1], "C": [1.54], "Al": [1.94]}, "height_over_the_clean_face's_outermost_heavy_atom_ang": 2.8, "binding_energy_eV": {"r²SCAN": 288.08, "HSE06": 288.13, "PBEsol": 288.26}, "shifts": [{"from": "free AlEt3's C bonded to 2 H, C and Al", "eV": {"r²SCAN": -1.28, "HSE06": -1.27, "PBEsol": -1.22}, "initial-state_part_in_r²SCAN_eV": -0.39, "final-state_part_in_r²SCAN_eV": -0.89}], "in_r²SCAN": {"bader_charge_without_and_with_the_hole_e": [-0.71, -1.34], "species'_gain_of_bader_electrons_with_the_hole": 0.13, "correction_for_the_hole's_images_already_included_eV": 2.57}}, {"line": "C 1s", "atom": "C4", "which_is": "C in C2H5Al, bonded to 3 H and C", "atoms_like_it_with_itself": 1, "bond_lengths_ang": {"H": [1.09, 1.09, 1.09], "C": [1.54]}, "height_over_the_clean_face's_outermost_heavy_atom_ang": 3.0, "binding_energy_eV": {"r²SCAN": 288.88, "HSE06": 288.88, "PBEsol": 288.95}, "shifts": [{"from": "free AlEt3's C bonded to 3 H and C", "eV": {"r²SCAN": -1.47, "HSE06": -1.47, "PBEsol": -1.42}, "initial-state_part_in_r²SCAN_eV": -0.58, "final-state_part_in_r²SCAN_eV": -0.89}], "in_r²SCAN": {"bader_charge_without_and_with_the_hole_e": [0.01, -1.09], "species'_gain_of_bader_electrons_with_the_hole": 0.09, "correction_for_the_hole's_images_already_included_eV": 2.61}}, {"line": "C 1s", "atom": "C5", "which_is": "C in C2H5, bonded to 3 H and C", "atoms_like_it_with_itself": 2, "bond_lengths_ang": {"H": [1.09, 1.09, 1.1], "C": [1.54]}, "height_over_the_clean_face's_outermost_heavy_atom_ang": 3.1, "binding_energy_eV": {"r²SCAN": 288.7, "HSE06": 288.71, "PBEsol": 288.77}, "shifts": [{"from": "free AlEt3's C bonded to 3 H and C", "eV": {"r²SCAN": -1.64, "HSE06": -1.65, "PBEsol": -1.6}, "initial-state_part_in_r²SCAN_eV": -0.77, "final-state_part_in_r²SCAN_eV": -0.87}], "in_r²SCAN": {"bader_charge_without_and_with_the_hole_e": [0.02, -1.1], "species'_gain_of_bader_electrons_with_the_hole": 0.11, "correction_for_the_hole's_images_already_included_eV": 2.61}}, {"line": "O 1s", "atom": "O6", "which_is": "surface O bonded to 3 Al, and to Al of the species", "atoms_like_it_with_itself": 3, "bond_lengths_ang": {"Al": [1.89, 1.9, 2.08], "species Al": [1.86]}, "height_over_the_clean_face's_outermost_heavy_atom_ang": 0.0, "binding_energy_eV": {"r²SCAN": 536.05, "HSE06": 535.96, "PBEsol": 536.12}, "shifts": [{"from": "the substrate's own line", "eV": {"r²SCAN": 0.71, "HSE06": 0.72, "PBEsol": 0.66}, "initial-state_part_in_r²SCAN_eV": 0.65, "final-state_part_in_r²SCAN_eV": 0.06}], "in_r²SCAN": {"bader_charge_without_and_with_the_hole_e": [-1.7, -0.99], "range_of_the_like_atoms'_initial-state_shifts_from_this_one_eV": [-0.1, 0.12], "correction_for_the_hole's_images_already_included_eV": 2.29}}, {"line": "Al 2p3/2", "atom": "Al7", "which_is": "surface Al bonded to 3 O, and to C of the species", "atoms_like_it_with_itself": 2, "bond_lengths_ang": {"O": [1.73, 1.75, 1.88], "species C": [1.96]}, "height_over_the_clean_face's_outermost_heavy_atom_ang": 0.6, "binding_energy_eV": {"r²SCAN": 77.45, "HSE06": 77.38, "PBEsol": 77.4}, "shifts": [{"from": "the substrate's own line", "eV": {"r²SCAN": -1.24, "HSE06": -1.19, "PBEsol": -1.07}, "initial-state_part_in_r²SCAN_eV": -1.46, "final-state_part_in_r²SCAN_eV": 0.22}], "in_r²SCAN": {"bader_charge_without_and_with_the_hole_e": [2.42, 2.77], "correction_for_the_hole's_images_already_included_eV": 2.35}}, {"line": "O 1s", "atom": "O8", "which_is": "surface O bonded to 5 Al", "atoms_like_it_with_itself": 2, "bond_lengths_ang": {"Al": [1.87, 1.96, 2.04, 2.1, 2.11]}, "height_over_the_clean_face's_outermost_heavy_atom_ang": -2.2, "binding_energy_eV": {"r²SCAN": 535.73, "HSE06": 535.63, "PBEsol": 535.84}, "shifts": [{"from": "the substrate's own line", "eV": {"r²SCAN": 0.39, "HSE06": 0.39, "PBEsol": 0.38}, "initial-state_part_in_r²SCAN_eV": 0.43, "final-state_part_in_r²SCAN_eV": -0.04}], "in_r²SCAN": {"bader_charge_without_and_with_the_hole_e": [-1.7, -0.99], "range_of_the_like_atoms'_initial-state_shifts_from_this_one_eV": [0.0, 0.12], "correction_for_the_hole's_images_already_included_eV": 2.14}}, {"line": "Al 2p3/2", "atom": "Al9", "which_is": "surface Al bonded to 5 O", "atoms_like_it_with_itself": 1, "bond_lengths_ang": {"O": [1.72, 1.73, 1.8, 2.11, 2.11]}, "height_over_the_clean_face's_outermost_heavy_atom_ang": -0.7, "binding_energy_eV": {"r²SCAN": 78.68, "HSE06": 78.59, "PBEsol": 78.48}, "shifts": [{"from": "the substrate's own line", "eV": {"r²SCAN": -0.02, "HSE06": 0.01, "PBEsol": 0.01}, "initial-state_part_in_r²SCAN_eV": -0.18, "final-state_part_in_r²SCAN_eV": 0.16}], "in_r²SCAN": {"bader_charge_without_and_with_the_hole_e": [2.48, 2.92], "correction_for_the_hole's_images_already_included_eV": 2.2}}], "agreement_of_the_functionals": {"shifts_whose_sign_they_agree_on": 8, "shifts_whose_sign_they_disagree_on": 0, "other_shifts_within_0.1_eV_of_zero_in_one_or_more": 2, "their_mean_span": "0.07 eV, or 8% of the shifts' mean size"}, "clean_face's_top_atoms'_binding_energies_in_r²SCAN_eV": ["Al bonded to 3 O, 0.0 Å deep: 79.04", "O bonded to 3 Al, 0.1 Å deep: 535.48", "Al bonded to 6 O, 1.0 Å deep: 78.19", "Al bonded to 6 O, 1.3 Å deep: 78.65"], "structure": {"about": "In Å, with z along the outward normal. The atoms with lines are numbered, and the rest of the species and the slab's nearest atoms follow.", "cell_ang": [[12.576, 0.0, 0.0], [-6.288, 10.891, 0.0], [0.0, 0.0, 21.0]], "atoms": ["Al1 0.00 0.00 0.00", "C2 -1.90 2.45 1.52", "C3 -0.31 -0.56 1.83", "C4 -1.66 -1.30 1.97", "C5 -0.69 3.24 2.05", "O6 -0.28 1.52 -1.02", "Al7 2.84 0.70 -0.46", "O8 -0.67 -3.98 -3.22", "Al9 -0.92 -2.54 -1.70", "C 3.42 -0.70 2.03", "C 2.89 0.64 1.50", "H 3.56 -0.71 3.11", "H 2.74 -1.53 1.78", "H 4.38 -0.95 1.56", "H 3.59 1.44 1.77", "H 1.96 0.91 2.02", "H -1.70 -2.19 1.33", "H -1.83 -1.63 3.00", "H -2.50 -0.67 1.68", "H -0.26 0.27 2.53", "H 0.51 -1.23 2.10", "H 0.25 2.72 1.87", "H -0.60 4.21 1.55", "H -0.75 3.43 3.13", "H -2.81 3.02 1.72", "H -2.02 1.52 2.07", "O -2.20 -3.55 -1.16", "O 4.26 0.06 -1.22", "O 0.66 -3.00 -1.20", "O 2.42 2.23 -1.21", "O -1.09 -0.82 -1.20", "O 1.41 -0.35 -1.07", "Al -0.89 -2.47 -4.30", "Al -1.90 2.29 -0.43", "Al 0.89 2.67 -1.97", "Al 0.94 -4.53 -2.26", "Al -1.82 -5.10 -1.96", "Al -0.01 0.17 -2.58", "Al -1.82 -5.08 -4.58", "O -2.28 -1.89 -3.18", "O 0.36 -1.48 -3.29", "O -0.26 -5.48 -1.16", "O -3.19 -4.59 -3.30", "O -1.50 -6.48 -3.29", "O -2.00 -3.44 -5.49", "O 1.17 1.27 -3.33", "O 0.51 -2.93 -5.50", "Al -3.61 -3.02 -2.24", "O -3.03 1.18 -1.19", "O 0.50 4.20 -1.13"]}, "run_times": ["the ground state of a slab in VASP, in PBEsol and then r²SCAN and then HSE06, with its answer to a field (162 atoms): 1,615 s on 16 vCPUs (Intel Xeon).", "a core hole of a slab in VASP, in PBEsol and then r²SCAN and then HSE06, 9 runs (162 atoms): 707 to 1,505 s each on 16 vCPUs (AMD EPYC, Intel Xeon)."]}